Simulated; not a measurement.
{"material": "amorphous Ge₃₀Te₅₀S₂₀", "nominal_atomic_percent": {"Ge": 30.0, "S": 20.0, "Te": 50.0}, "how_its_cells_were_made": "A learned potential (a NEP) cooled 6 melts of about 100 atoms (starting temperature 1200 K) at 0.7 K/ps, under 0.3 GPa, and another, PET-MAD, annealed them. VASP, in r²SCAN+rVV10 without spin, then relaxed each glass's atoms and volume at 0 K. The melts were cooled under a load, which was chosen to bring six trial glasses near their measured densities. So fast a quench leaves more disorder than a real glass has, and the composition may really crystallise or unmix.", "cell": "Number 4 of 6. One cell's values scatter about the glass's.", "atoms_in_the_cell": {"Ge": 30, "S": 20, "Te": 50}, "structure": {"method": "A learned potential's quench, last relaxed in r²SCAN+rVV10 by our DFT code.", "cubic_cell_side_angstrom": 14.809, "positions_angstrom": {"Ge": [[5.08, 10.6, 14.34], [6.09, 1.36, 12.73], [5.53, 8.21, 0.18], [11.45, 9.2, 11.34], [5.25, 2.14, 3.24], [13.23, 5.49, 13.4], [5.42, 14.08, 0.55], [11.46, 0.08, 13.95], [7.98, 9.23, 9.37], [11.19, 2.38, 4.69], [14.36, 0.56, 4.6], [10.53, 0.56, 1.4], [5.63, 2.53, 8.81], [8.95, 1.44, 4.18], [0.37, 9.04, 12.03], [14.7, 11.73, 3.01], [3.52, 5.58, 2.27], [14.54, 5.03, 6.95], [13.84, 8.27, 8.25], [8.36, 8.36, 2.22], [10.79, 6.24, 7.82], [8.69, 8.5, 13.57], [7.37, 6.92, 7.34], [3.56, 8.95, 3.83], [13.69, 2.51, 12.78], [2.39, 12.21, 5.46], [12.94, 10.55, 14.33], [11.27, 7.15, 0.83], [1.39, 9.62, 0.88], [3.21, 10.78, 11.92]], "S": [[5.43, 10.9, 12.11], [7.11, 14.59, 13.97], [8.63, 9.83, 0.55], [0.32, 4.11, 13.27], [2.84, 11.08, 14.16], [12.87, 5.67, 0.95], [8.96, 5.3, 6.94], [6.94, 7.1, 13.63], [11.78, 3.62, 13.05], [5.73, 14.8, 2.63], [0.7, 7.04, 7.39], [8.78, 1.86, 1.98], [10.62, 7.32, 13.45], [9.39, 6.42, 1.82], [14.61, 11.72, 0.72], [5.9, 11.92, 1.08], [6.15, 7.97, 2.32], [2.9, 6.69, 4.1], [2.51, 8.7, 11.41], [0.06, 8.39, 14.15]], "Te": [[2.72, 2.17, 3.94], [1.68, 1.27, 10.65], [11.93, 9.49, 1.84], [12.54, 1.83, 2.52], [9.89, 12.93, 2.04], [5.98, 6.92, 10.1], [13.99, 10.86, 7.91], [5.36, 4.27, 11.05], [13.12, 12.99, 4.54], [1.81, 3.69, 1.79], [14.03, 4.95, 4.38], [7.1, 11.16, 4.92], [5.1, 0.46, 10.48], [8.59, 14.45, 8.35], [1.96, 12.44, 10.44], [3.92, 6.83, 8.29], [6.74, 2.16, 5.42], [12.58, 1.24, 6.55], [4.68, 12.54, 6.67], [14.02, 0.42, 14.34], [14.52, 11.6, 11.95], [3.13, 14.59, 14.23], [5.22, 9.43, 6.03], [9.38, 13.73, 4.7], [1.64, 9.7, 5.75], [9.82, 7.32, 10.07], [10.27, 1.27, 11.91], [11.7, 11.44, 9.45], [13.71, 1.38, 10.43], [14.36, 9.19, 3.65], [9.14, 9.31, 4.46], [2.32, 12.71, 2.93], [2.07, 3.9, 9.96], [13.68, 7.25, 10.76], [8.37, 2.36, 8.55], [7.74, 3.36, 12.38], [3.6, 0.45, 6.87], [3.26, 6.99, 0.05], [8.79, 10.39, 11.77], [1.07, 14.04, 6.83], [11.87, 8.18, 6.56], [10.9, 12.39, 13.83], [5.43, 5.33, 6.48], [12.54, 4.5, 8.64], [11.34, 4.99, 4.73], [8.82, 13.84, 11.03], [9.4, 11.04, 7.89], [5.89, 4.47, 2.21], [1.84, 3.53, 7.24], [4.13, 2.33, 14.17]]}}, "density": {"method": "The volume that VASP's r²SCAN+rVV10 gave after the learned potential's quench.", "known_error": "It was about 4% under the measured density in 32 chalcogenide glasses and films.", "g_per_cm3": 4.7}, "thermal_conductivity": {"method": "Calculated by the harmonic theory of Allen and Feldman, in r²SCAN+rVV10 without spin, by our plane-wave PAW DFT code. That relaxed the cell's atoms again at its volume, to 0.003 eV/Å, and found its force constants by perturbation theory, at 300 eV and Γ. They were interpolated to 4×4×4 wavevectors, with the long-ranged forces of the Born charges. A mode's diffusivity sums its couplings to the others by the heat flux, and we gave that sum's delta function a Gaussian's standard deviation of 0.37 meV, which is four spacings of the lower half of the modes. The modes have Bose–Einstein statistics, and the structure is frozen at every temperature. Anharmonicity, the long free paths of sound waves, any electrons' heat and a film's interfaces are left out.", "known_error": "It usually reads low, and it failed its check on changes. For about 35 chalcogenide glasses and films at room temperature, it gave a median of about 0.75 of the measured value, and 0.6 to 1.15 for eight in ten. Most bulk selenides read about 0.7, as did Ge₂Sb₂Te₅, the best-measured film, while one laboratory's films and two Te-rich glasses mostly read high. It followed the changes among bulk Ge–Ga–Se glasses, but among like tellurides it did worse than assuming none. Other temperatures are unchecked, and many such glasses soften or crystallise below 600 K.", "at_300_k_w_per_m_k": 0.124, "along_x_y_and_z_at_300_k_w_per_m_k": [0.138, 0.119, 0.115], "by_temperature_w_per_m_k": {"100 K": 0.115, "150 K": 0.12, "200 K": 0.122, "250 K": 0.123, "300 K": 0.124, "400 K": 0.125, "500 K": 0.125, "600 K": 0.125}}, "dielectric_response": {"method": "Perturbation theory in r²SCAN+rVV10 by our DFT code, on one shifted k-point, with the ions' part from the harmonic modes at Γ. One soft mode can dominate that part in a cell.", "known_error": "These weren't checked against measurements, and defect levels in a quenched cell's gap can inflate them. In 99 chalcogenide cells the electronic constant was a median 6% above that of a method in VASP, and the static one 9%. In this cell, the program warned that the k-points may be too few for this response.", "electronic_dielectric_constant": 11.6, "static_dielectric_constant": 20.0, "mean_born_charges_e": {"Ge": 2.29, "S": -2.12, "Te": -0.53}}, "run_times": ["r²SCAN+rVV10 relaxation, perturbation theory with a field and Allen–Feldman sums in our DFT code (100 atoms): 1,037 s on 16 vCPUs (AMD EPYC)."]}